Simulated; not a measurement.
{"formula": "Rh5Ir3", "space_group": "P4/mmm", "property": "relaxed structure and formation energy", "method": {"name": "r²SCAN", "program": "our DFT code", "known_error": "On alloys and other crystals with few anions or none in our tests, it missed measured formation enthalpies by 0.05 eV per atom and volumes by 1.5% on average. Its competing phases and elements may have used any of our builds. Put on one zero, their energies agreed within 0.13 meV per atom in nine of ten, but about one magnetic run in fifty ended in another state."}, "notes": ["A learned potential took the relaxation's first steps, and DFT finished it. No distortion of lower symmetry was looked for, except any that an order of spins or orbitals brings, so the crystal may be unstable against one.", "The values with spin–orbit coupling rest on a further run, with no atom moved. All the others leave it out. In our tests on six compounds, our DFT code and VASP differed by 0.01 eV per atom on average in the coupling's effect on the formation energy.", "The hull is built from a list of measured and predicted phases of these elements, in the same method. Most of those were relaxed by a learned potential and then loosely by DFT, which in a few left the potential's cell as it was.", "In our tests the cohesive energies of 22 transition metals missed by 0.4 eV per atom on average, and a compound carries its elements' errors in proportion.", "The states at the Fermi level are averaged over about 0.1 eV.", "A label such as Rh1 counts that element's sites, in the structure's order.", "The formation energy is relative to fcc Rh and fcc Ir."], "structure": {"cell": {"a": 2.697, "c": 15.291}, "sites": [["Rh", "1a", 0, 0, 0], ["Rh", "2g", 0, 0, 0.2489], ["Rh", "2h", 0.5, 0.5, 0.3764], ["Ir", "1b", 0, 0, 0.5], ["Ir", "2h", 0.5, 0.5, 0.1258]], "relaxed_in": "r²SCAN", "before_relaxation": {"source": "a calculated one from the Alexandria database", "space_group": "P4/mmm", "cell": {"a": 2.725, "c": 15.405}, "sites": [["Rh", "1a", 0, 0, 0], ["Rh", "2g", 0, 0, 0.2487], ["Rh", "2h", 0.5, 0.5, 0.3765], ["Ir", "1b", 0, 0, 0.5], ["Ir", "2h", 0.5, 0.5, 0.1256]]}}, "values": {"formation_energy_eV_per_atom": -0.016, "energy_above_hull_meV_per_atom": 10, "cohesive_energy_eV_per_atom": 6.09, "band_gap_eV": 0.0, "states_at_fermi_level_per_eV_per_atom": 1.1, "unenhanced_sommerfeld_coefficient_mJ_per_K2_per_mol_of_atoms": 2.59, "density_g_per_cm3": 16.29, "volume_Å3_per_atom": 13.9, "magnetic_order": "none", "formation_energy_with_spin_orbit_eV_per_atom": -0.027, "band_gap_with_spin_orbit_eV": 0.0, "states_at_fermi_level_with_spin_orbit_per_eV_per_atom": 1.09, "dimensions_of_bonding": 3, "is_polar": false, "nearest_neighbours_Å": {"Rh–Ir": 2.68, "Rh–Rh": 2.7}, "neighbours": {"Rh1": "4 Rh at 2.70 Å and 8 Ir at 2.71 Å [cuboctahedron]", "Rh2": "4 Ir at 2.68 Å and 8 Rh (4 at 2.70 and 4 at 2.73 Å) [cuboctahedron]", "Rh3": "4 Ir at 2.68 Å and 8 Rh (4 at 2.70 and 4 at 2.73 Å) [cuboctahedron]", "Ir1": "8 Rh at 2.68 Å and 4 Ir at 2.70 Å [cuboctahedron]", "Ir2": "8 Rh (4 at 2.68 and 4 at 2.71 Å) and 4 Ir at 2.70 Å [cuboctahedron]"}, "lowest_mixture_of_other_formulas": [{"formula": "Rh2Ir", "space_group": "Immm", "share_of_atoms": 0.812, "formation_energy_eV_per_atom": -0.025, "structure_is_from": "Alexandria"}, {"formula": "Rh4Ir5", "space_group": "I4/mmm", "share_of_atoms": 0.188, "formation_energy_eV_per_atom": -0.028, "structure_is_from": "OQMD"}], "energy_above_that_mixture_meV_per_atom": 10}, "notes_on_the_results": {"notes": ["Another structure of this formula, one from our own calculations in space group C2/m, lies 8 meV per atom below the crystal. That structure has a formation energy of −0.023 eV per atom and 13.9 Å³ per atom, and is listed with 8 atoms in its primitive cell. On its own mesh of k-points, that structure's gap is zero in r²SCAN.", "The relaxed crystal is itself among the listed phases, one from Alexandria.", "No lower state came from starting with parallel or opposed spins."]}, "run_times": {"relaxation_and_ground_state": ["The learned potential PET-MAD, first guess at the structure, which DFT may not use (8 atoms): 12 s on 4 vCPUs (AMD EPYC).", "Our DFT code, r²SCAN single point, 20 runs: from 4 s (8 atoms, 324 k-points, light settings) to 60 s (16 atoms, 196 k-points, spin-polarised, light settings) on 4 vCPUs, summing to 4.8 min.", "Our DFT code, r²SCAN single point (8 atoms, 324 k-points, spin-polarised, light settings): 3 s on one H100 GPU.", "Our DFT code, r²SCAN single point (16 atoms, 200 k-points, spin-polarised, light settings): 16 s on 16 vCPUs (AMD EPYC).", "Our DFT code, r²SCAN relaxation (8 atoms, 392 k-points, 5 steps): 11 s on 4 vCPUs (AMD EPYC).", "Our DFT code, r²SCAN single point with band energies (8 atoms, 400 k-points, bands at 198 k-points): 6 s on 16 vCPUs (AMD EPYC).", "Our DFT code, r²SCAN single point with density of states (8 atoms, 162 k-points, 1,296-point k-mesh for the density of states): 11 s on 4 vCPUs (Intel Xeon 6975P-C).", "Our DFT code, r²SCAN+SOC single point with density of states (8 atoms, 162 k-points, 1,296-point k-mesh for the density of states): 89 s on 4 vCPUs (Intel Xeon Platinum 8259CL).", "Together these used 33 vCPU-minutes and 3 s of an H100."]}}